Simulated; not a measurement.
{"formula": "Hf3Zn2Ga2", "space_group": "Immm", "property": "orbital make-up of the electronic states", "method": {"name": "r²SCAN, with Löwdin's projections of the states", "program": "our DFT code", "known_error": "In our tests on 61 crystals, our DFT code and VASP agreed within 0.05 eV on a centre and 1 point on a share nine times in ten, but another choice of orbitals often changes a share by 10 to 60% of itself, and typically moves a centre by 0.1 eV, or by 0.3 for an early metal's d and 0.7 for a metal's p."}, "notes": ["Our DFT code projects the states on free atoms' orbitals, made orthogonal by Löwdin's method, and our own script averages over energy, so counts and shares are approximate.", "A shell's centre is the mean energy of the middle 80% of its filled states, over all its element's atoms, and its marks are the means around their 10% and 90% points. Its count includes its share of the bonds, so a formally empty shell has one too.", "In our tests against measurement (in arXiv:1505.05245 and arXiv:2007.11150), r²SCAN put the d states of Zn and Cd 1.6 to 3.2 eV too high.", "Energies are from the Fermi level, and states are counted down to −17 eV. A shell may have gaps between its marks, so its centre is a mean and needn't be a level. Weight in a distant band can pull a mark far out, and the centre too.", "Densities of states are of both spins, and are converged to about 5%, except beside narrow peaks and in dips. Those at the Fermi level are averaged over about 0.1 eV, so beside a steep edge they take in its tail.", "The rest of the states lies in shells that aren't named, such as most elements' outer s, or in no orbital, as between the atoms. Most metals' empty p shells aren't projected on, so their neighbours' counts and shares take in part of that weight.", "These states are calculated without spin–orbit coupling, which would split Hf 5d."], "structure": {"cell": {"a": 3.27, "b": 4.133, "c": 18.115}, "sites": [["Hf", "2a", 0, 0, 0], ["Hf", "4j", 0.5, 0, 0.2998], ["Zn", "4i", 0, 0, 0.4339], ["Ga", "4j", 0.5, 0, 0.1412]], "relaxed_in": "r²SCAN", "starting_structure": "a calculated one from the Alexandria database"}, "values": {"filled_shells": {"Hf 5d": {"electrons_per_atom": 3.3, "centre_eV": -1.93, "lower_mark_eV": -6.0, "upper_mark_eV": -0.3}, "Zn 3d": {"electrons_per_atom": 9.9, "centre_eV": -7.57, "lower_mark_eV": -8.0, "upper_mark_eV": -7.1}, "Ga 4s": {"electrons_per_atom": 1.2, "centre_eV": -7.09, "lower_mark_eV": -9.2, "upper_mark_eV": -3.4}, "Ga 4p": {"electrons_per_atom": 2.7, "centre_eV": -2.94, "lower_mark_eV": -6.8, "upper_mark_eV": -0.9}}, "states_at_the_fermi_level_per_eV_per_atom": 0.5, "mean_states_per_eV_per_atom_in_ranges_from_the_fermi_level": {"−1.5 to 0 eV": 0.66, "−0.3 to 0 eV": 0.52, "0 to 0.3 eV": 0.43, "0 to 1.5 eV": 0.37}, "shares_at_the_fermi_level_percent": {"Hf 5d": 78, "Ga 4p": 9, "Zn 3d": 1, "Ga 4s": 1, "the rest": 11}, "states_at_the_fermi_level_per_eV_per_atom_of_its_element": {"Hf 5d": 0.91, "Zn 3d": 0.018, "Ga 4s": 0.012, "Ga 4p": 0.16}}, "ground_state": {"method": "r²SCAN", "program": "our DFT code", "energy_above_hull_meV_per_atom": 36, "magnetic_order": "none"}, "notes_on_the_results": {"notes": ["Within 1.5 eV of the Fermi level the density of states, per eV and atom and averaged over about 0.1 eV, is highest (0.98) at −0.55 eV. It stays above half of that from −0.93 to +0.03 eV. Within 1.5 eV of the Fermi level it is lowest (0.32) at +1.00 eV."]}, "run_times": {"this_property": ["Our DFT code, r²SCAN single point with density of states (7 atoms, 11×11×11 k-mesh, 20×20×20 k-mesh for the density of states): 57 s on 16 vCPUs (AMD EPYC)."]}}